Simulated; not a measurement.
{"formula": "Nb6RhPt", "space_group": "Pm-3", "property": "plasma frequency and Fermi velocity", "method": {"name": "r²SCAN", "program": "The DFT code and BoltzTraP2 26.3.1", "known_error": "In our tests on 28 metals, its plasma frequencies missed the measured ones by 13% in the median and were mostly too high, most of all in the magnets Fe and FeSn, at 1.7 and 2.6 times the measured."}, "notes": ["BoltzTraP2 interpolated the bands from 589 irreducible k-points. The sums over the Fermi surface are at 300 K, without spin–orbit coupling. The plasma frequency is Drude's, unscreened. All electrons are taken to have one mean free path λ, which isn't calculated. Correlations that make electrons heavier are left out."], "structure": {"cell": {"a": 5.16}, "sites": [["Nb", "6f", 0.2489, 0, 0.5], ["Rh", "1a", 0, 0, 0], ["Pt", "1b", 0.5, 0.5, 0.5]], "relaxed_in": "r²SCAN", "starting_structure": "a calculated one from the Open Quantum Materials Database"}, "values": {"plasma_frequency_eV": 2.67, "rms_fermi_velocity_1e5_m_per_s": 2.28, "resistivity_times_mean_free_path_1e-16_ohm_m2": 17.9}, "ground_state": {"method": "r²SCAN", "program": "dft", "energy_above_hull_meV_per_atom": 0, "magnetic_order": "none"}, "notes_on_the_results": {"notes": ["On their own k-mesh, these sums have 0.90 states per eV and atom at the Fermi level."]}, "run_times": {"this_property": ["r²SCAN single point with band energies, 2 runs (8 atoms, 432 k-points): 12 s (bands at 45 k-points) and 14 s (bands at 90 k-points) on 4 vCPUs (AMD EPYC).", "r²SCAN single point with band energies, 5 runs (8 atoms, 432 k-points): from 8 s (bands at 238 k-points) to 13 s (bands at 320 k-points) on 16 vCPUs (AMD EPYC), summing to 57 s.", "BoltzTraP2, band interpolation and Boltzmann transport, 4 runs (8 atoms): from 4 s (7 bands, 45 irreducible k-points) to 10 s (8 bands, 589 irreducible k-points) on 4 vCPUs (AMD EPYC), summing to 26 s.", "Together these used 19 vCPU-minutes."]}}